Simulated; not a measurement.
{"formula": "MnSeO3", "space_group": "P2_1/c", "property": "relaxed structure and formation energy", "method": {"name": "r²SCAN+U (U = 1.7 eV on Mn)", "program": "dft", "known_error": "On oxides and halides with a U in our tests, it missed measured formation enthalpies by 0.03 eV per atom and volumes by 1% on average. Its competing phases and elements may have used any of our builds. Put on one zero, their energies agreed within 0.13 meV per atom in nine of ten, but about one magnetic run in fifty ended in another state."}, "notes": ["A learned potential took the relaxation's first steps, and DFT finished it. No distortion of lower symmetry was looked for, except any that an order of spins or orbitals brings, so the crystal may be unstable against one.", "The hull is built from a list of measured and predicted phases of these elements, in the same method. Most of those were relaxed by a learned potential and then loosely by DFT, which in a few left the potential's cell as it was.", "The energies of the metals with a U, and of O₂, F₂ and Cl₂, each have a shift that is fitted to measured formation enthalpies.", "A label such as Mn1 counts that element's sites, in the structure's order.", "The formation energy is relative to Mn's fitted energy, trigonal Se and O₂'s fitted energy.", "In our tests on oxides of divalent Mn or Ni, the gap in r²SCAN with a U was mostly too narrow, by up to 1.8 eV.", "r²SCAN+U can choose the wrong magnetic order, or give one to a crystal that really has none."], "structure": {"cell": {"a": 8.057, "b": 8.353, "c": 10.51, "beta": 125.01}, "sites": [["Mn", "4e", 0.0253, 0.204, 0.0147], ["Mn", "4e", 0.3034, 0.1196, 0.8761], ["Se", "4e", 0.1383, 0.5031, 0.8314], ["Se", "4e", 0.4331, 0.6302, 0.21], ["O", "4e", 0.0287, 0.5119, 0.369], ["O", "4e", 0.0304, 0.0889, 0.641], ["O", "4e", 0.144, 0.1855, 0.3959], ["O", "4e", 0.2887, 0.705, 0.6555], ["O", "4e", 0.3381, 0.2096, 0.2337], ["O", "4e", 0.4719, 0.5849, 0.3845]], "relaxed_in": "r²SCAN+U (U = 1.7 eV on Mn)", "before_relaxation": {"source": "a measured one from the Crystallography Open Database", "space_group": "P2_1/c", "cell": {"a": 8.033, "b": 8.33, "c": 10.466, "beta": 124.97}, "sites": [["Mn", "4e", 0.0247, 0.205, 0.0141], ["Mn", "4e", 0.3048, 0.1206, 0.8768], ["Se", "4e", 0.1362, 0.5037, 0.8309], ["Se", "4e", 0.4338, 0.6299, 0.2107], ["O", "4e", 0.0286, 0.5115, 0.369], ["O", "4e", 0.0318, 0.0877, 0.6408], ["O", "4e", 0.1439, 0.1848, 0.3949], ["O", "4e", 0.2896, 0.7055, 0.6546], ["O", "4e", 0.3383, 0.2088, 0.233], ["O", "4e", 0.4715, 0.5852, 0.3841]]}}, "values": {"formation_energy_eV_per_atom": -1.451, "energy_above_hull_meV_per_atom": 0, "band_gap_eV": 3.33, "gap_is_direct": false, "least_direct_gap_eV": 3.35, "density_g_per_cm3": 4.17, "volume_Å3_per_atom": 14.48, "magnetic_order": "antiferromagnetic", "kind_of_order_is_decided_in_this_method": true, "net_moment_μB_per_formula_unit": 0.0, "dimensions_of_bonding": 3, "is_polar": false, "nearest_neighbours_Å": {"Se–O": 1.68, "Mn–O": 2.1}, "neighbours": {"Mn1 and Mn2": "6 O at 2.10 to 2.43 Å", "Se1 and Se2": "3 O at 1.68 to 1.74 Å [SeO₃ trigonal pyramid]", "O1": "1 Se at 1.74 Å and 3 Mn (1 at 2.21, 1 at 2.38 and 1 at 2.43 Å)", "O2, O3, O5 and O6": "1 Se at 1.70 to 1.72 Å and 2 Mn at 2.11 to 2.23 Å", "O4": "1 Se at 1.68 Å and 1 Mn at 2.10 Å (Se–O–Mn 124°)"}, "shortest_distances_of_other_pairs_Å": {"Mn–Mn": 3.37}, "lowest_mixture_of_other_formulas": [{"formula": "Mn3O(SeO3)3", "space_group": "C2/m", "share_of_atoms": 0.889, "formation_energy_eV_per_atom": -1.445, "structure_is_from": "the Materials Project"}, {"formula": "Mn3O4", "space_group": "I4_1/amd", "share_of_atoms": 0.078, "formation_energy_eV_per_atom": -2.061}, {"formula": "Se", "share_of_atoms": 0.033}], "energy_above_that_mixture_meV_per_atom": -7}, "measured": ["Measured at an unlisted temperature: a = 8.033 Å, b = 8.330 Å, c = 10.466 Å and β = 124.97° (Larrañaga et al., Dalton Transactions, 2005; COD 7008301). The relaxed volume is 0.9% larger. In the measured cell, the relaxed fractional coordinates put every atom within 0.02 Å of its measured place.", "Measured on MnSeO3 (amorphous): formation enthalpy -165.9 kcal/mol (298 K, solution calorimetry).", "Measured on MnSeO3 (amorphous): formation enthalpy -165.9 kcal/mol, or -1.439 eV/atom (298 K, solution calorimetry).", "Measured: volume 14.76 Å³/atom (293 K, diffraction).", "Measured: volume 14.35 Å³/atom (293 K, diffraction)."], "notes_on_the_results": {"notes": ["Through its 6 O, Mn1 shares edges with 3 Mn, and corners with 1 Mn (Mn–O–Mn 141°) and 6 Se. Through its 6 O, Mn2 shares edges with 3 Mn and 1 Se, and corners with 1 Mn (Mn–O–Mn 141°) and 4 Se. Through its 3 O, Se1 shares an edge with 1 Mn, and corners with 5 Mn. Through its 3 O, Se2 shares corners with 5 Mn.", "Another structure of this formula, one from the Materials Project in space group Pnma, lies 10 meV per atom above the crystal.", "The relaxed crystal is itself among the listed phases, one from the Materials Project, and the Materials Project or the COD lists a sample in its space group.", "Occupations of the d shells' natural orbitals, out of 1 for each spin, with U = 1.7 eV on Mn: Mn1, majority 1.00 × 3, 0.99, 0.98 and minority 0.09, 0.07, 0.03, 0.02 × 2; Mn2, majority 1.00 × 2, 0.99 × 2, 0.98 and minority 0.09, 0.07, 0.03 × 2, 0.02.", "The band gap is indirect, from the zone-boundary point k = (0.5, 0, −0.5) to a point near k = (0.05, 0.35, 0.2). The least direct gap lies at a point near k = (0.03, 0.42, 0.07). Here k is in the reciprocal axes of the conventional cell."]}, "run_times": {"relaxation_and_ground_state": ["The learned potential PET-OMat, first guess at the structure, which DFT may not use (40 atoms): 15 s on 4 vCPUs (AMD EPYC).", "r²SCAN+U single point, 58 runs (spin-polarised): from 9 s (40 atoms, 12 k-points, light settings) to 1.7 min (40 atoms, 72 k-points) on 16 vCPUs (AMD EPYC), summing to 19 min.", "r²SCAN+U relaxation (40 atoms, 3×3×3 k-mesh, spin-polarised, 8 steps): 46 s on 16 vCPUs (AMD EPYC).", "r²SCAN+U single point with band energies, 5 runs (40 atoms, 72 k-points, spin-polarised): from 54 s (bands at 8 k-points) to 2.5 min (bands at 96 k-points) on 16 vCPUs (AMD EPYC), summing to 7.8 min.", "Together these used 7.3 vCPU-hours."]}}